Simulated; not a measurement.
{"formula": "Fe3O2(O2)3", "space_group": "R-3m", "property": "band gap", "method": {"name": "HSE06, without phonons or spin–orbit coupling", "program": "dft", "known_error": "In our tests HSE06 left no gap in two magnets that are measured to have one of about 1 eV or more."}, "notes": ["Those differ slightly, which adds to the error of any difference between the runs, and can by itself fail a check.", "The calculation keeps the crystal's symmetry, so it could miss a gap that needs orbitals or charges to order, or atoms to pair.", "The remaining notes are on the crystal's structure and ground state.", "A non-collinear magnetic order, of which none was calculated, may be lower.", "The crystal's O₂ or O₃ groups have unpaired electrons, which r²SCAN+U spreads into a band. The superoxides of K, Rb and Cs are really insulators (Kováčik et al., 2012, arXiv:1206.1423), and this crystal may well be one too.", "r²SCAN+U can choose the wrong magnetic order, or give one to a crystal that really has none."], "caution": "The crystal's structure or ground state is in some doubt; see the notes after the results.", "structure": {"cell": {"a": 6.617, "c": 9.422}, "sites": [["Fe", "9d", 0.5, 0, 0.5], ["O", "6c", 0, 0, 0.1368], ["O", "18f", 0.3956, 0, 0]], "relaxed_in": "r²SCAN+U (U = 2.5 eV on Fe)", "starting_structure": "a calculated one, made by putting other elements into a structure from the Materials Project or the Crystallography Open Database and relaxing it with the learned potential PET-OMat"}, "values": {"band_gap_eV": 0.0, "sizes_of_the_largest_moments_within_atomic_spheres_μB": {"Fe": 3.9, "O": 0.29}}, "ground_state": {"method": "r²SCAN+U", "program": "dft", "energy_above_hull_meV_per_atom": 257, "band_gap_eV": 0.0, "magnetic_order": "antiferromagnetic"}, "notes_on_the_results": {"notes": ["The bands touch, cross or nearly do, so any gap is under 0.05 eV.", "The band edges aren't followed once the gap has closed, so how far the bands overlap or have crossed is unknown.", "The remaining notes are on the crystal's structure and ground state.", "In its magnetic order, a distortion strains the crystal by up to 0.7% and shifts atoms by up to 0.02 Å, which is averaged out in the structure that is given."]}, "run_times": {"this_property": ["HSE06 single point with band energies (22 atoms, 64 k-points, bands at 2 k-points, spin-polarised): 2.1 min on 16 vCPUs (AMD EPYC).", "PBEsol+U single point, 2 runs (22 atoms, 16 k-points, spin-polarised): 8 to 10 s each on 4 vCPUs (AMD EPYC).", "PBEsol+U search for the lowest filling of the orbitals (22 atoms, 16 k-points, spin-polarised, light settings): 11 s on 4 vCPUs (AMD EPYC).", "HSE06 single point with band energies (22 atoms, 64 k-points, bands at 2 k-points, spin-polarised): 8.9 min on 16 vCPUs (AMD EPYC).", "Together these used 3.0 vCPU-hours."]}}